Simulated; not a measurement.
{"step": "a step that breaks Zn60–O109 and H261–H262 and forms In21–H261, Zn60–O213 and O109–H262, which the search gave in place of Hf–O + H₂ → Hf–H + H–O", "site": "one of the stack's own Hf–O bonds", "place": "1.7 Å into the amorphous HfO₂ from interface 1, amorphous In₃GaZn₂O₈ under amorphous HfO₂", "stack": "amorphous HfO₂ on amorphous In₃GaZn₂O₈", "model": "The clean cell has 260 atoms and is 11.0 × 11.0 Å in the plane. It repeats 14 Å of amorphous In₃GaZn₂O₈ and 12 Å of amorphous HfO₂, with no vacuum. The periodic stack has 14 Å of amorphous In₃GaZn₂O₈ and 12 Å of amorphous HfO₂, with two abrupt interfaces and no hydrogen. Both glasses were melted and quenched together, with walls to keep their cations from mixing, on the learned potential NEP89, and then annealed on the learned potential PET-MAD, while a restraint kept the layers from polarising along the normal. This one was chosen from 8 that r²SCAN relaxed, by their energies, gaps, built-in fields and odd coordinations. It was quenched as InGaZnO₄, and In then replaced half of the Ga, evenly in depth and on the sites with more neighbours. r²SCAN aged it by keeping whichever of 812 local disturbances lowered it, and relaxed its atoms and its period at a fixed area. The glass rearranged on that replacement, with atoms moving by up to 2.3 Å, so a site may have other neighbours than in the InGaZnO₄ stack. The disorder of so small a cell leaves a built-in field of about 0.4 V/nm in the amorphous In₃GaZn₂O₈, in r²SCAN. It is one model of many possible local structures.", "method": "Plane-wave PAW DFT in our DFT code, with waves that fade out about a cutoff of 510 eV and end at 561, the one k-point (¼, ¼, ¼) and 0.01 eV of Gaussian smearing. A model of springs sketched routes for this step, with its possible partners and the sides from which they meet. A learned potential followed those, and proposed 2 routes. The meta-GGA r²SCAN took a single point at each one's top, and relaxed the ends of the lowest 1, with all atoms free in a fixed lattice. It ran a climbing-image nudged elastic band of five inner images on 1 of them. The screened hybrid HSE06 then relaxed that route's ends and band again. The values in the double range-separated hybrid HISS are single points on HSE06's structures. The values in r²SCAN+rVV10 and the GGA RPBE are single points on r²SCAN's structures. The periodic images of each stage's fitted dipole are removed by this study's own model of layered dielectrics. Every functional's start, top and end were solved with a search for lower electronic states. This is one step at one site of one model, and another mechanism can be lower. The energies have no vibrations, tunnelling or temperature.", "known_errors": "Against 10 measured activation energies of H₂'s reaction with dangling bonds and of the H's loss, with zero-point terms, HSE06 was 0.35 eV off on average (16% of their size). That missed our marks, but beat predicting no change between like cases. The others' mean misses were: HISS 0.36 eV (17%), r²SCAN 0.39 eV (18%). At the Si and Ge of a channel, its barriers counted from H₂ in the gas were on average 0.33 eV too low (21%), and its energies to free an H atom 0.48 eV too high (18%). Some of the measured barriers count from H₂ dissolved in the oxide, which could move that first error by 0.1 eV (6%) either way. Those are all in Si, SiGe, SiC or SiO₂, and no other material's, passivant's or step's energy was checked. In 162 cases drawn at random, a wider search from another seed found a top over 0.1 eV lower in r²SCAN for 11, by up to 1.05 eV (65% of its barrier). In 124 cases, VASP's r²SCAN barrier on the same structures differed by 0.01 eV on average (0.9%).", "notes": ["The path was begun for the named step, so a more direct one between these ends can be much lower.", "In HSE06 and r²SCAN no part of the molecule ends on the bond's own Hf171."], "conventions": "The reaction energy is the end's less the start's. Each is this route's own local minimum, with the reactants or the products side by side, and their lowest form can lie well under it. Atoms keep their numbers in the clean stack, but for added ones and the site's own H, which follow those, and z runs across the layers. Each near atom is given in one periodic image, so a bond may cross the cell's edge. An IAO charge is an atom's charge in our DFT code's intrinsic atomic orbitals.", "bonds_in_HSE06": {"broken": ["Zn60–O109", "H261–H262"], "formed": ["In21–H261", "Zn60–O213", "O109–H262"]}, "barrier_eV": {"HSE06": 0.38, "HISS": 0.44, "r²SCAN": 0.36, "r²SCAN+rVV10": 0.37, "RPBE": 0.41}, "reverse_barrier_eV": {"HSE06": 0.6, "HISS": 0.67, "r²SCAN": 0.47, "r²SCAN+rVV10": 0.46, "RPBE": 0.37}, "reaction_energy_eV": {"HSE06": -0.23, "HISS": -0.23, "r²SCAN": -0.11, "r²SCAN+rVV10": -0.09, "RPBE": 0.04}, "eV over the neutral site alone and H₂ in the gas": {"start": {"HSE06": 0.34, "HISS": 0.26, "r²SCAN": 0.23, "r²SCAN+rVV10": 0.1, "RPBE": 0.7}, "top": {"HSE06": 0.71, "HISS": 0.7, "r²SCAN": 0.59, "r²SCAN+rVV10": 0.46, "RPBE": 1.11}, "end": {"HSE06": 0.11, "HISS": 0.02, "r²SCAN": 0.12, "r²SCAN+rVV10": 0.0, "RPBE": 0.74}}, "agreement_of_the_functionals": {"spread_of_the_barrier": "0.08 eV, or 21% of HSE06's barrier", "all_give_the_reaction_energy_one_sign": false}, "paths": {"HSE06": {"distance_along_it_angstrom": [0.0, 0.44, 0.95, 1.32, 1.88, 2.37, 2.85], "uncorrected_energy_eV": [0.0, 0.04, 0.14, 0.23, 0.38, -0.14, -0.22], "lengths_angstrom": {"In21–H261": [2.43, 2.36, 2.27, 2.2, 2.01, 1.8, 1.8], "Zn60–O109": [2.02, 2.05, 2.23, 2.45, 2.58, 2.63, 2.76], "Zn60–O213": [2.69, 2.67, 2.54, 2.43, 2.33, 2.27, 2.18], "O109–H262": [2.65, 2.28, 2.01, 1.85, 1.42, 1.0, 0.98], "Hf171–H261": [3.55, 3.54, 3.38, 3.31, 3.29, 3.5, 3.64], "H261–H262": [0.75, 0.75, 0.76, 0.76, 0.87, 1.33, 1.39]}}, "r²SCAN": {"distance_along_it_angstrom": [0.0, 0.46, 0.94, 1.43, 1.95, 2.43, 2.92], "uncorrected_energy_eV": [0.0, 0.04, 0.12, 0.24, 0.36, -0.04, -0.1], "lengths_angstrom": {"In21–H261": [2.42, 2.34, 2.27, 2.17, 2.0, 1.8, 1.81], "Zn60–O109": [2.02, 2.04, 2.19, 2.48, 2.58, 2.64, 2.75], "Zn60–O213": [2.63, 2.61, 2.51, 2.38, 2.31, 2.25, 2.19], "O109–H262": [2.65, 2.27, 2.03, 1.85, 1.43, 1.01, 0.99], "Hf171–H261": [3.55, 3.58, 3.39, 3.31, 3.28, 3.48, 3.6], "H261–H262": [0.75, 0.75, 0.76, 0.77, 0.87, 1.32, 1.37]}}}, "hydrogen's_vibrations_in_r²SCAN": {"moving_atoms_with_all_others_held": ["H261", "H262"], "harmonic_modes_per_cm": {"start": [382, 427, 466, 615, 729, 4230], "top": ["387i", 557, 812, 1214, 1255, 2448], "end": [505, 622, 878, 1131, 1580, 3032], "H₂ in the gas": [4437]}, "zero_point_energy_to_add_eV": {"barrier": {"H": -0.035, "D": -0.025}, "top_over_H₂_in_the_gas": {"H": 0.11, "D": 0.08}, "reverse_barrier": {"H": -0.091, "D": -0.064}, "reaction_energy": {"H": 0.056, "D": 0.039}}}, "rates": {"about": "Estimates as (kT/h) exp(−barrier/kT), with any zero-point term above, and with no entropy or tunnelling. They are for atoms that already lie as at that end, so the supply of a reactant isn't in them. A barrier under 0.15 eV has none, nor has a path with no top between its ends, or an end that is held or that lies over a dip. The isotope ratio is from the harmonic partition functions of the modes above. An error of 0.1 eV is a factor of 18 at 125 °C, and of 6 at 400 °C.", "forward at 125 °C": {"log10_per_second": {"HSE06": 8.6, "HISS": 7.8, "r²SCAN": 8.8, "r²SCAN+rVV10": 8.7, "RPBE": 8.2}, "spread_in_decades": 1.0, "rate_over_that_with_D_for_every_moving_H": 2.1}, "forward at 400 °C": {"log10_per_second": {"HSE06": 10.6, "HISS": 10.1, "r²SCAN": 10.7, "r²SCAN+rVV10": 10.6, "RPBE": 10.3}, "spread_in_decades": 0.6, "rate_over_that_with_D_for_every_moving_H": 1.9}, "reverse at 125 °C": {"log10_per_second": {"HSE06": 6.5, "HISS": 5.6, "r²SCAN": 8.1, "r²SCAN+rVV10": 8.2, "RPBE": 9.4}, "spread_in_decades": 3.8, "rate_over_that_with_D_for_every_moving_H": 2.4}, "reverse at 400 °C": {"log10_per_second": {"HSE06": 9.3, "HISS": 8.8, "r²SCAN": 10.3, "r²SCAN+rVV10": 10.4, "RPBE": 11.1}, "spread_in_decades": 2.3, "rate_over_that_with_D_for_every_moving_H": 1.8}}, "electrons_in_HSE06": {"gap of amorphous In₃GaZn₂O₈, eV": 2.26, "start": {"iao_charges": {"H261": 0.02, "H262": 0.03, "O109": -0.95, "Hf171": 1.58}}, "top": {"iao_charges": {"H261": -0.17, "H262": 0.17, "O109": -0.84, "Hf171": 1.59}}, "end": {"iao_charges": {"H261": -0.31, "H262": 0.33, "O109": -0.8, "Hf171": 1.59}, "localised orbitals over the valence edge of amorphous In₃GaZn₂O₈": [{"eV": -0.12, "spin": "both", "filling": 1.0, "largest_shares": {"H261": 0.21, "O82": 0.08, "O72": 0.07, "O85": 0.07}}]}}, "ends_in_HSE06": {"start": [{"atom": "H261", "bonds_angstrom": {"H262": 0.752}}, {"atom": "H262", "bonds_angstrom": {"H261": 0.752}}, {"atom": "O109", "bonds_angstrom": {"Hf171": 1.974, "Zn60": 2.019, "Hf147": 2.272}, "bond_angles_degrees": [78.2, 129.5, 147.7]}, {"atom": "Hf171", "bonds_angstrom": {"O109": 1.974, "O214": 2.023, "O136": 2.034, "O190": 2.266, "O129": 2.278, "O182": 2.416}}], "end": [{"atom": "H261", "bonds_angstrom": {"In21": 1.805}}, {"atom": "H262", "bonds_angstrom": {"O109": 0.981}}, {"atom": "O109", "bonds_angstrom": {"H262": 0.981, "Hf171": 2.064, "Hf147": 2.328}, "bond_angles_degrees": [107.7, 116.9, 135.3]}, {"atom": "Hf171", "bonds_angstrom": {"O214": 1.99, "O136": 2.013, "O109": 2.064, "O129": 2.097, "O190": 2.225, "O182": 2.515}}]}, "near_atoms_in_HSE06_angstrom": {"start": {"H262": [-0.73, -1.06, 0.33], "H261": [-1.34, -0.62, 0.34], "O109": [1.07, 0.88, 0.39], "Zn60": [-0.65, 1.67, -0.32], "In21": [-1.37, -1.35, -1.98], "Hf171": [1.94, -0.36, 1.66], "O255": [-1.0, 0.59, 2.64], "O72": [-2.37, 1.38, 0.34], "O237": [0.23, -2.65, -1.2], "O190": [0.35, -1.81, 2.36], "O82": [0.32, -0.45, -2.96], "O259": [0.38, 2.39, -1.87], "O182": [2.77, -1.34, -0.39], "O213": [-2.42, 0.56, -2.02], "Hf147": [1.76, 2.92, -0.35], "O242": [0.01, 3.36, 0.63], "O85": [-2.76, -2.49, -1.03], "Hf168": [-1.42, -1.29, 3.31], "O63": [3.18, 1.89, -1.47], "O136": [3.69, 0.6, 1.25], "Zn55": [3.92, 0.25, -0.71], "O214": [1.84, 0.58, 3.45], "Zn57": [-2.19, -3.41, 0.51], "O73": [-2.82, -2.17, 2.01], "O129": [3.03, -2.28, 2.22], "O89": [3.02, 3.27, 1.2]}, "top, those over 0.1 Å from the start": {"H262": [0.0, 0.0, 0.0], "H261": [-0.73, -0.44, -0.14], "Zn60": [-0.97, 1.91, -0.66], "In21": [-1.29, -1.3, -1.87], "O72": [-2.47, 1.46, 0.34], "O213": [-2.41, 0.67, -2.01], "Hf147": [1.69, 2.83, -0.32], "O242": [-0.09, 3.3, 0.58]}, "end, those over 0.1 Å from the start": {"H262": [0.42, 0.31, 0.09], "H261": [-0.78, -0.22, -0.4], "O109": [1.2, 0.76, 0.46], "Zn60": [-1.05, 1.78, -0.78], "In21": [-1.23, -1.29, -1.78], "Hf171": [2.08, -0.51, 1.83], "O72": [-2.52, 1.49, 0.34], "O237": [0.34, -2.72, -1.23], "O213": [-2.52, 0.8, -2.05], "O242": [-0.12, 3.24, 0.55], "O214": [1.89, 0.51, 3.52], "O89": [2.95, 3.18, 1.21]}}, "run_times": ["r²SCAN relaxation in our DFT code (260 atoms): 135 s on 16 vCPUs (AMD EPYC).", "r²SCAN single point with a search for lower states in our DFT code, 4 runs (260 to 262 atoms): 184 to 287 s each on 32 vCPUs (AMD EPYC).", "sketches of the reaction's routes from a model of springs: 4 s on 2 vCPUs (AMD EPYC).", "searches for saddles and their ends with a learned potential, and not DFT (262 atoms): 62 s on one shared H100.", "r²SCAN single point in our DFT code, 2 runs (262 atoms): 108 to 119 s each on 16 vCPUs (Intel Xeon).", "r²SCAN relaxation of a reaction's end in our DFT code, 2 runs (262 atoms): 140 to 281 s each on 16 vCPUs (AMD EPYC, Intel Xeon).", "r²SCAN elastic band in our DFT code (262 atoms): 662 s on 32 vCPUs (AMD EPYC).", "HSE06 relaxation in our DFT code (260 atoms): 35 s on one H200.", "HSE06 single point with a search for lower states in our DFT code (260 atoms): 1,199 s on 32 vCPUs (AMD EPYC).", "HSE06 relaxation of a reaction's end in our DFT code (262 atoms): 350 s on 32 vCPUs (AMD EPYC).", "HSE06 relaxation of a reaction's end in our DFT code (262 atoms): 21 s on one H200.", "HSE06 elastic band in our DFT code (262 atoms): 123 s on one H200.", "HSE06 single point with a search for lower states in our DFT code, 3 runs (262 atoms): 59 to 63 s each on one H200.", "HISS single point with a search for lower states in our DFT code, 3 runs (262 atoms): 81 to 87 s each on one H200.", "HISS single point with a search for lower states in our DFT code (260 atoms): 1,479 s on 32 vCPUs (AMD EPYC).", "RPBE single point with a search for lower states in our DFT code, 4 runs (260 to 262 atoms): 86 to 246 s each on 32 vCPUs (AMD EPYC, Intel Xeon).", "r²SCAN+rVV10 single point with a search for lower states in our DFT code, 4 runs (260 to 262 atoms): 132 to 297 s each on 32 vCPUs (AMD EPYC, Intel Xeon).", "r²SCAN displacements of hydrogen in our DFT code, 3 runs (262 atoms): 473 to 662 s each on 16 vCPUs (AMD EPYC, Intel Xeon)."]}